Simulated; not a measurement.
{"formula": "HgCd4F10", "space_group": "R-3m", "property": "Bader charges", "method": {"name": "r²SCAN, with Bader's analysis of the density", "program": "our DFT code", "known_error": "In our tests on over 100 crystals, our DFT code's and VASP's mean charges of an element differed by 0.01 e in the median, and by about 0.3 e at most, in perchlorates, where our DFT code's match a calculation with all the electrons."}, "notes": ["Sites are numbered by element in the order of the structure's list, and are given only where an element's atoms differ by 0.05 e or more.", "A Bader charge is not an oxidation state: in a salt it's usually smaller, and in an alloy it also counts how the atoms share the space.", "Our own script averages the atoms' charges, and gives any maximum of the density on a bond between two like atoms of a non-metal or metalloid to those atoms.", "The values leave out spin–orbit coupling.", "The remaining notes are on the crystal's structure and ground state.", "The gap of a halide in r²SCAN is typically 25 to 35% too narrow, by our tests.", "With spin–orbit coupling a gap in r²SCAN is usually too narrow, so it needn't be nearer the real one than the gap without."], "values": {"mean_charges_e": {"Hg": 1.38, "Cd": 1.54, "F": -0.75}, "charges_of_unlike_sites_e": {"F1": -0.75, "F2": -0.77, "F3": -0.77, "F4": -0.71, "F5": -0.77}, "mean_basin_volumes_Å3": {"Hg": 17.0, "Cd": 13.7, "F": 12.7}}, "structure": {"cell": {"a": 3.831, "c": 47.008}, "sites": [["Hg", "3a", 0, 0, 0], ["Cd", "6c", 0, 0, 0.1995], ["Cd", "6c", 0, 0, 0.4014], ["F", "6c", 0, 0, 0.0519], ["F", "6c", 0, 0, 0.1501], ["F", "6c", 0, 0, 0.2489], ["F", "6c", 0, 0, 0.3516], ["F", "6c", 0, 0, 0.4508]], "relaxed_in": "r²SCAN", "starting_structure": "a calculated one from the Alexandria database"}, "ground_state": {"method": "r²SCAN", "program": "our DFT code", "energy_above_hull_meV_per_atom": 2, "magnetic_order": "none"}, "run_times": {"this_property": ["Our DFT code, r²SCAN single point with Bader charges (15 atoms, 200 k-points): 10 s on 4 vCPUs (AMD EPYC)."]}}